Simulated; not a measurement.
{"formula": "CsMnI2Br", "space_group": "I4cm", "property": "band gap", "method": {"name": "HSE06, without phonons or spin–orbit coupling, but for the values that name the coupling", "program": "dft", "known_error": "We have no test on such magnets, and in our tests on 44 magnetic insulators of 3d metals HSE06 missed the measured gap by 0.7 eV on average."}, "notes": ["HSE06's band edges were sought on its k-mesh, at points where the ground state's bands lie at or near their edges, and where its own levels pointed to a narrower gap. So a place that symmetry doesn't fix is usually taken from those bands, and is only rough.", "Excitations within a partly filled d shell can absorb light far below this gap.", "That is with the moments along c, and is only an estimate, since a magnet's band edges may be other states in the two methods.", "Coordinates of k are in the reciprocal axes of the conventional cell.", "The remaining notes are on the crystal's structure and ground state.", "r²SCAN+U+rVV10 can choose the wrong magnetic order, or give one to a crystal that really has none."], "structure": {"cell": {"a": 7.806, "c": 12.359}, "sites": [["Cs", "4b", 0.5, 0, 0], ["Mn", "4a", 0, 0, 0.2026], ["I", "8c", 0.2083, 0.7083, 0.2531], ["Br", "4a", 0, 0, -0.0004]], "relaxed_in": "r²SCAN+U+rVV10 (U = 1.7 eV on Mn)", "starting_structure": "a calculated one from the Alexandria database"}, "values": {"band_gap_eV": 3.41, "gap_type": "indirect", "valence_top_at": "near k = (0.5, 0, 0)", "conduction_bottom_at": "Γ", "least_direct_gap_eV": 3.58, "least_direct_gap_at": "near k = (0.06, 0.03, 0)", "band_gap_with_spin_orbit_eV": 3.29, "sizes_of_the_largest_moments_within_atomic_spheres_μB": {"Mn": 4.42}}, "ground_state": {"method": "r²SCAN+U+rVV10", "program": "dft", "energy_above_hull_meV_per_atom": 59, "band_gap_eV": 2.92, "band_gap_with_spin_orbit_eV": 2.8, "magnetic_order": "antiferromagnetic"}, "notes_on_the_results": {"notes": ["The gap with spin–orbit coupling is HSE06's, less the 0.12 eV that the coupling takes from the gap in r²SCAN+U+rVV10 on this structure."]}, "run_times": {"this_property": ["HSE06 single point with band energies (10 atoms, 3×3×3 k-mesh, bands at 6 k-points, spin-polarised): 77 s on 16 vCPUs (Intel Xeon).", "PBEsol+U single point (10 atoms, 2×2×2 k-mesh, spin-polarised): 13 s on 4 vCPUs (Intel Xeon).", "HSE06 single point (10 atoms, 3×3×3 k-mesh, spin-polarised): 29 s on 16 vCPUs (Intel Xeon).", "Together these used 29 vCPU-minutes."]}}